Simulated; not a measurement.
{"material": "amorphous SiO₂/largely crystalline HfO₂ with an oxide layer of 75% U and 25% Te", "family": "dipole layers between amorphous silica and largely crystalline hafnia", "design": {"dopant": "Te", "codopant": "U", "share": 75}, "added_cations_1e14_per_cm2": {"Te": 1.81, "U": 5.44}, "method": "Learned potentials made this structure. NEP89 quenched the two films, and PET-MAD relaxed them, and then, with every mass set to 25 u, melted the middle of the stack at 5000 K, held it at 3200 K for 4.5 ps, cooled it to 1400 K in 9 ps and then to 100 K, and relaxed it. r²SCAN at 500 eV (PAW, Γ point, dipole correction) then relaxed it for up to 12 steps, towards 0.12 eV/Å. Atoms tagged 0 stayed where the potentials put them, and those tagged 2 moved as one body. The undoped stacks' and crystalline oxides' values were calculated beforehand in the DFT code, with the same PAW files. A threshold shift is the vacuum step of a blank, which is the same stack with a layer of HfO₂, less this stack's.", "check_against_measurements": "This method missed its check: for six elements, differences between mean shifts were 0.32 V off, where 0.25 was allowed and predicting no change gives 0.44. That supports a large change's direction, and not its size. The other quantities are unchecked. No measured shift was compared for Te. No measured shift was compared for U.", "limits": "There is no silicon channel, gate metal or fixed charge, and the layer was put at the interface by hand. The potentials have no explicit long-range electrostatics. PET-MAD's energies favour large dipoles more than r²SCAN's do, so it probably exaggerates differences between layers. The slab's free faces can set its gap. The melt's height is fixed by an assumed volume for each oxide, which the added thickness mostly repeats.", "note": "This is one small glass. Its step scatters from glass to glass by 0.6 to 1.2 V, depending on the layer, so only the mean of many is a prediction. A state's shares are as the DFT code divides it among the atoms, and another division would give other shares.", "zero_of_the_shifts": "The blank only adds HfO₂ to HfO₂, which should shift nothing, yet its vacuum step lies 0.26 ± 0.05 V from that of the stack with no layer, for an unknown cause. So the zero of these shifts is unsure by about that much, and those from the blank were mostly more negative than the measured ones.", "threshold_shift_of_all_cells_V": {"mean": -0.305, "standard_error": 0.071, "cells": 121, "mean_from_the_stack_with_no_layer": -0.029}, "r2SCAN": {"vacuum_step_hafnia_less_silica_eV": -0.483, "slab_gap_eV": 1.671, "highest_filled_state_shares": {"Si": 0.01, "O": 0.73, "Hf": 0.02, "U": 0.17, "Te": 0.08}, "lowest_empty_state_shares": {"Si": 0.0, "O": 0.08, "Hf": 0.0, "U": 0.92, "Te": 0.0}, "threshold_shift_V": -1.492, "largest_force_left_eV_per_angstrom": 0.25, "dopants": {"Te": {"effective_coordination_number": 3.08, "oxygen_bond_angstrom": 1.907, "share_of_its_oxygens_on_Si": 0.57, "share_of_its_oxygens_on_Hf": 0.14}, "U": {"effective_coordination_number": 4.52, "oxygen_bond_angstrom": 2.011, "share_of_its_oxygens_on_Si": 0.19, "share_of_its_oxygens_on_Hf": 0.56}}, "Si_O_Si_bridges": 43, "oxygens_on_one_Si": 10, "O_O_bonds": 0}, "structure_from_the_learned_potentials": {"cell_angstrom": [10.5, 10.5, 31.0], "elements": "Si Si O O O Si O Si Si O O Si O O Si O O O O O O Si O O Si Si Si Si O O O Si O O O O Si O Si O O O O O Si O O O Si O O Si O Si O O Si O O O Si O Si O O O O O Si O Si O O O O Hf O Hf O Hf O O Hf O Hf Hf O O Hf O O O Hf O Hf O Hf O O O Hf O Hf O Hf Hf O Hf O O O O O O O O O O O O Hf O O O O Hf Hf O O Hf O O O Hf Hf Hf O Hf O O Hf O O O O U O O O O O O O O U O U O O O O O O O Te O Te U O O O O U U", "tags": "011011000100011110110110101111011001110111111100100100111010000011000100212111112222122221121212211111221112212111212121221212121222212221112211111111111111111111111111111111", "positions_angstrom": [[5.265, 9.789, 6.506], [7.541, 5.768, 9.499], [0.535, 5.006, 14.33], [4.364, 3.748, 6.911], [8.54, 5.122, 10.591], [0.7, 3.788, 13.272], [2.082, 4.79, 7.562], [4.171, 7.804, 8.52], [0.012, 1.104, 7.233], [4.8, 10.452, 11.302], [4.382, 6.175, 8.239], [0.307, 8.926, 6.242], [2.952, 1.602, 7.716], [1.915, 0.144, 15.819], [9.756, 7.82, 11.647], [8.067, 2.488, 13.085], [6.281, 8.566, 12.285], [5.263, 8.869, 7.884], [9.048, 2.537, 10.561], [9.875, 9.066, 12.676], [6.665, 4.502, 9.032], [3.477, 9.614, 10.845], [1.793, 2.918, 9.475], [0.81, 10.486, 6.345], [9.367, 9.276, 14.213], [8.231, 9.89, 6.479], [2.168, 7.402, 12.479], [6.869, 7.118, 11.882], [2.201, 3.286, 12.986], [9.033, 0.342, 14.261], [0.596, 0.721, 8.731], [7.827, 2.105, 11.545], [10.495, 2.482, 13.924], [3.448, 6.298, 5.871], [4.139, 8.991, 5.58], [8.444, 7.035, 12.238], [3.557, 2.872, 13.748], [6.478, 2.859, 11.132], [2.056, 1.378, 9.049], [2.643, 8.914, 12.033], [9.44, 8.184, 10.085], [5.825, 1.363, 15.504], [6.677, 6.905, 10.273], [5.896, 6.017, 12.533], [9.728, 4.043, 10.495], [4.546, 4.074, 13.315], [1.498, 8.148, 5.451], [10.365, 4.466, 9.038], [9.025, 1.939, 14.287], [6.758, 9.815, 5.82], [2.825, 8.132, 7.661], [5.696, 3.551, 9.918], [8.307, 6.558, 8.331], [2.994, 7.885, 6.054], [3.937, 8.284, 10.022], [2.706, 0.294, 10.057], [4.53, 5.205, 12.16], [8.932, 0.849, 6.87], [0.722, 7.088, 11.773], [9.318, 9.075, 5.553], [3.603, 5.219, 7.131], [0.397, 2.699, 7.123], [4.455, 2.186, 7.518], [5.073, 0.924, 6.681], [4.584, 4.471, 10.681], [0.141, 4.186, 11.8], [5.297, 2.321, 8.917], [10.45, 8.149, 7.66], [1.056, 3.74, 8.232], [8.034, 8.51, 14.678], [9.045, 8.014, 8.49], [8.076, 9.159, 7.912], [2.115, 5.7, 25.49], [3.444, 0.023, 20.317], [9.11, 5.7, 25.486], [9.21, 8.616, 19.872], [5.437, 5.56, 19.754], [4.549, 6.497, 18.118], [0.408, 1.864, 19.756], [5.932, 8.452, 20.506], [9.104, 2.89, 25.546], [2.109, 0.449, 25.496], [0.362, 1.741, 25.124], [0.366, 0.488, 23.54], [7.459, 0.68, 21.247], [9.117, 9.579, 24.026], [9.115, 0.451, 25.497], [0.361, 3.214, 23.737], [3.863, 6.99, 25.122], [7.297, 3.994, 20.127], [1.178, 2.931, 17.402], [5.612, 8.14, 25.549], [7.087, 5.571, 21.382], [5.608, 0.449, 25.482], [2.166, 8.584, 20.228], [7.37, 0.482, 23.539], [2.113, 4.327, 24.018], [9.179, 4.934, 21.733], [2.278, 4.614, 21.964], [7.319, 10.065, 16.917], [5.498, 3.441, 19.051], [5.797, 9.891, 21.874], [9.108, 4.325, 24.02], [7.348, 5.736, 23.54], [0.696, 5.791, 21.433], [3.91, 5.77, 21.34], [5.444, 4.426, 21.992], [5.606, 4.33, 24.022], [2.115, 2.892, 25.546], [7.385, 9.73, 19.834], [2.113, 8.142, 25.548], [5.355, 1.515, 18.142], [1.772, 9.664, 21.914], [8.011, 1.622, 19.401], [7.367, 8.46, 23.737], [1.981, 1.861, 21.897], [5.608, 5.698, 25.5], [9.137, 9.864, 21.773], [3.85, 0.48, 23.534], [0.675, 4.488, 19.908], [5.613, 9.571, 24.019], [5.605, 2.89, 25.546], [5.738, 1.892, 20.895], [3.864, 8.456, 23.729], [3.41, 7.109, 16.523], [3.858, 1.74, 25.116], [2.211, 4.295, 18.486], [3.86, 3.204, 23.721], [2.823, 6.028, 19.411], [7.362, 6.989, 25.124], [0.366, 8.46, 23.727], [0.367, 5.737, 23.535], [7.355, 3.21, 23.727], [0.358, 0.606, 21.42], [0.365, 6.994, 25.118], [2.114, 9.578, 24.02], [3.867, 5.733, 23.538], [7.92, 7.853, 16.589], [9.722, 0.741, 17.407], [0.27, 7.423, 20.359], [7.358, 1.743, 25.118], [9.118, 8.14, 25.549], [1.763, 8.789, 17.881], [0.449, 9.878, 19.746], [1.147, 5.631, 17.065], [7.209, 1.442, 17.189], [2.816, 0.99, 18.023], [4.19, 4.489, 17.737], [2.086, 7.542, 14.101], [7.45, 0.49, 11.527], [3.554, 3.188, 19.862], [5.52, 7.041, 21.842], [3.349, 2.801, 15.397], [7.724, 7.272, 20.462], [3.917, 0.878, 15.845], [2.421, 7.165, 21.648], [0.998, 0.841, 17.793], [4.05, 1.348, 13.512], [6.275, 7.165, 17.408], [9.245, 4.164, 18.272], [9.184, 8.295, 17.99], [4.24, 8.139, 19.48], [0.022, 8.835, 15.307], [4.244, 9.549, 15.85], [10.189, 4.736, 16.199], [3.244, 6.221, 12.145], [6.038, 10.384, 12.706], [9.288, 3.251, 19.915], [9.132, 2.001, 21.632], [6.876, 3.332, 17.514], [8.505, 2.439, 15.696], [9.036, 6.222, 16.08], [3.805, 1.599, 21.392], [1.87, 8.182, 16.03]]}, "structure_after_r2SCAN": {"cell_angstrom": [10.5, 10.5, 31.0], "elements": "Si Si O O O Si O Si Si O O Si O O Si O O O O O O Si O O Si Si Si Si O O O Si O O O O Si O Si O O O O O Si O O O Si O O Si O Si O O Si O O O Si O Si O O O O O Si O Si O O O O Hf O Hf O Hf O O Hf O Hf Hf O O Hf O O O Hf O Hf O Hf O O O Hf O Hf O Hf Hf O Hf O O O O O O O O O O O O Hf O O O O Hf Hf O O Hf O O O Hf Hf Hf O Hf O O Hf O O O O U O O O O O O O O U O U O O O O O O O Te O Te U O O O O U U", "tags": "011011000100011110110110101111011001110111111100100100111010000011000100212111112222122221121212211111221112212111212121221212121222212221112211111111111111111111111111111111", "positions_angstrom": [[5.265, 9.789, 6.506], [7.524, 5.778, 9.487], [0.039, 5.538, 14.223], [4.364, 3.748, 6.911], [8.503, 5.128, 10.587], [0.492, 4.244, 13.357], [2.082, 4.79, 7.562], [4.171, 7.804, 8.52], [0.012, 1.104, 7.233], [4.84, 10.472, 11.402], [4.382, 6.175, 8.239], [0.307, 8.926, 6.242], [2.952, 1.602, 7.716], [1.617, 0.578, 15.775], [9.805, 7.873, 11.633], [8.175, 2.452, 12.988], [6.285, 8.529, 12.314], [5.263, 8.869, 7.884], [9.071, 2.528, 10.473], [9.893, 9.159, 12.61], [6.665, 4.502, 9.032], [3.519, 9.661, 10.869], [1.792, 2.918, 9.471], [0.81, 10.486, 6.345], [9.465, 9.482, 14.152], [8.231, 9.89, 6.479], [2.217, 7.459, 12.466], [6.936, 7.111, 11.864], [2.074, 4.025, 13.254], [9.571, 0.577, 14.227], [0.596, 0.721, 8.731], [7.887, 2.047, 11.476], [10.436, 2.958, 14.158], [3.448, 6.298, 5.871], [4.139, 8.991, 5.58], [8.502, 7.079, 12.242], [3.343, 3.251, 13.854], [6.517, 2.779, 11.098], [2.056, 1.378, 9.049], [2.666, 8.982, 12.05], [9.444, 8.206, 10.073], [5.488, 1.351, 15.619], [6.7, 6.949, 10.257], [5.99, 5.994, 12.501], [9.695, 4.059, 10.476], [4.53, 4.197, 13.324], [1.498, 8.148, 5.451], [10.365, 4.466, 9.038], [9.091, 2.095, 14.282], [6.758, 9.815, 5.82], [2.825, 8.132, 7.661], [5.72, 3.532, 9.928], [8.307, 6.558, 8.331], [2.994, 7.885, 6.054], [3.955, 8.342, 10.009], [2.755, 0.337, 10.065], [4.573, 5.273, 12.133], [8.932, 0.849, 6.87], [0.775, 7.151, 11.729], [9.318, 9.075, 5.553], [3.603, 5.219, 7.131], [0.397, 2.699, 7.123], [4.455, 2.186, 7.518], [5.073, 0.924, 6.681], [4.626, 4.463, 10.691], [0.05, 4.261, 11.801], [5.297, 2.321, 8.917], [10.45, 8.149, 7.66], [1.056, 3.74, 8.232], [7.966, 9.038, 14.581], [9.045, 8.014, 8.49], [8.076, 9.159, 7.912], [2.188, 6.179, 25.504], [3.536, 0.809, 20.385], [9.184, 6.179, 25.501], [9.239, 9.082, 19.864], [5.449, 6.119, 19.785], [4.533, 7.052, 18.185], [0.5, 2.298, 19.802], [5.984, 8.946, 20.522], [9.177, 3.37, 25.56], [2.183, 0.928, 25.51], [0.435, 2.22, 25.138], [0.439, 0.967, 23.555], [7.512, 1.16, 21.284], [9.19, 10.058, 24.041], [9.189, 0.93, 25.512], [0.434, 3.693, 23.752], [3.936, 7.469, 25.136], [7.349, 4.573, 20.066], [1.291, 3.369, 17.496], [5.685, 8.619, 25.564], [7.148, 6.074, 21.404], [5.681, 0.928, 25.497], [2.145, 8.923, 20.204], [7.444, 0.962, 23.554], [2.187, 4.806, 24.033], [9.234, 5.383, 21.75], [2.354, 5.058, 21.968], [7.317, 10.459, 16.946], [5.565, 4.004, 19.052], [5.881, 10.36, 21.887], [9.181, 4.804, 24.035], [7.422, 6.215, 23.554], [0.744, 6.227, 21.458], [3.965, 6.273, 21.391], [5.494, 4.915, 21.993], [5.679, 4.808, 24.037], [2.188, 3.371, 25.561], [7.449, 10.222, 19.845], [2.186, 8.621, 25.562], [5.483, 1.981, 18.442], [1.873, 10.104, 21.865], [8.004, 2.15, 19.469], [7.44, 8.939, 23.752], [2.039, 2.355, 21.979], [5.681, 6.177, 25.515], [9.228, 10.337, 21.761], [3.924, 0.96, 23.549], [0.716, 4.944, 19.906], [5.686, 10.05, 24.033], [5.678, 3.369, 25.561], [5.818, 2.439, 21.081], [3.937, 8.935, 23.744], [3.44, 7.224, 16.488], [3.931, 2.219, 25.13], [2.294, 4.74, 18.538], [3.933, 3.683, 23.736], [2.799, 6.583, 19.401], [7.435, 7.468, 25.138], [0.439, 8.939, 23.742], [0.44, 6.216, 23.549], [7.428, 3.689, 23.742], [0.47, 1.035, 21.43], [0.439, 7.472, 25.132], [2.187, 10.057, 24.035], [3.94, 6.212, 23.553], [7.87, 8.408, 16.609], [9.689, 1.357, 17.49], [0.283, 7.852, 20.373], [7.431, 2.222, 25.132], [9.191, 8.619, 25.564], [1.857, 8.967, 17.803], [0.526, 10.299, 19.692], [0.985, 6.154, 16.892], [7.066, 1.843, 17.219], [2.831, 1.191, 17.902], [4.256, 5.025, 17.784], [2.082, 7.504, 14.077], [7.532, 0.417, 11.513], [3.59, 3.749, 19.854], [5.584, 7.542, 21.869], [3.276, 3.109, 15.483], [7.786, 7.762, 20.499], [3.572, 1.021, 15.618], [2.421, 7.595, 21.692], [0.978, 1.298, 17.828], [3.53, 1.685, 13.484], [6.246, 7.843, 17.554], [9.281, 4.54, 18.256], [9.192, 8.746, 17.975], [4.221, 8.692, 19.572], [-0.028, 8.825, 15.259], [3.682, 9.568, 15.327], [9.973, 5.232, 16.168], [3.35, 6.354, 12.052], [6.165, 10.32, 12.719], [9.339, 3.701, 19.946], [9.21, 2.48, 21.654], [6.782, 3.776, 17.41], [8.226, 2.481, 15.552], [8.726, 6.608, 16.137], [3.884, 2.254, 21.525], [1.873, 8.248, 15.988]]}, "run_times": ["melt and quench of 2 cells with the learned potential PET-MAD, 64 runs (174 atoms): 2,227 to 6,177 s each on 4 vCPUs (AMD EPYC, Intel Xeon).", "r²SCAN relaxation, 127 runs (174 atoms): 573 to 6,241 s each on 16 vCPUs (AMD EPYC, Intel Xeon).", "HSE06 single point, 4 runs (174 atoms): 844 to 1,177 s each on 16 vCPUs (AMD EPYC)."]}